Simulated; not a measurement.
{"film": "amorphous Zr₂Al₂O₇", "gas": "NH₃", "bond": "Zr–O", "reaction": "Zr–O + NH₃ → Zr–NH₂ + H–O", "method": "Plane-wave PAW DFT in VASP 6.6.1, at Γ, in fixed periodic cells with one molecule and no spin. The learned potential PET-MAD, with D3(BJ), proposed paths from each bond's roomiest sides, chose the bonds that DFT repeats, and chose the optimiser's steps. r²SCAN+rVV10 converged every minimum and saddle on its own forces at 400 eV, and relaxed down both sides of each saddle. Vibrations, and the energies that an outcome or a doubt quotes, are also at those settings. The other energies are single points at those structures, at 600 eV and with harder PAW datasets for most non-metals, in r²SCAN+rVV10, r²SCAN, rev-vdW-DF2 and PBE0-D3(BJ), of which the last three may prefer other structures. The top and the products were also tried as a triplet and with opposed spins, in r²SCAN+rVV10.", "cells": "The film is modelled by 6 periodic cells, with no surface, which were chosen from 8 for a low energy and a wide gap. First the learned potential PET-MAD-S 1.6 quenched them from the melt at a median of about 60 K/ps, with springs to keep hot anions from pairing. r²SCAN, in an earlier build of our DFT code, then aged each by keeping whichever of over 100 local disturbances lowered it, and r²SCAN+rVV10 relaxed it to zero stress. This record uses 3 of them, with their atoms relaxed again in VASP.", "atoms_in_a_cell": {"Al": 20, "O": 70, "Zr": 20}, "check_against_measurements": "These reactions missed our check against the literature, which is thin, and covers only H₂O and H₂ at Si–O, Ge–O, Si–Si and Si–N. With zero-point energies, r²SCAN+rVV10's lowest energies of reaction were 0.5 to 1.6 eV under four measured enthalpies, in silica, a sodium silicate and amorphous silicon, with one sign right. That mean error of 1.1 eV, or 530% of their size, misses both our first mark of 35% and the looser 0.3 eV that replaced it. Looking afterwards, we found each measured value between our lowest and typical ones, so these quickly made cells' most strained bonds are probably weaker than those that such measurements see. Only two of three measured orders were right, as H₂ came out harder to free from silicon than from its nitride. Two barriers met their mark of 25% on average, which says little: H₂'s release from silicon was 36% too high, and SiO₂'s typical barrier for H₂O matched a value that a model only extrapolates from the growth of cracks.", "known_errors": "In 14 such reactions of small molecules, all four functionals put the top too low against CCSD(T), by 0.16 to 0.23 eV on average (12 to 18%). So their agreement doesn't bound the error, and a rate may be 10³ to 10⁴ times too high at 25 °C, though tunnelling would raise the true one. Their energies of reaction were 0.03 to 0.05 eV off (4 to 8%). At 26 bonds in films, none of them a sulphide or selenide, our second DFT code agreed in r²SCAN+rVV10 to about 0.01 eV (1 to 2%). So did a 2×2×2 mesh, but for In₂O₃ and silicon's Si–Si, where it was 0.05 to 0.08 eV higher (3 to 13%). The search can miss the molecule's lowest pose near a bond, which leaves a barrier too low. The rest is by the learned potential. In a cell twice as wide, tops moved by 0.05 eV on average (3%) and products by 0.08 eV (13%), mostly down. The choice of random bonds leaves a typical value unsure by about 0.2 eV (11% of a top, and 27% of an energy of reaction), and a lowest value depends on these cells' few most strained bonds. The search is less sure in a film with a metal. In three of six such cases, twice the effort found a top or products 0.3 to 0.4 eV lower (about half the lowest values' mean size). It moved medians by up to 0.4 eV (45% of their mean size) for H₂O, and by up to 1.9 eV (160%) for HBr in Al₂O₃, so a large molecule's typical values in a dense film mean little.", "definitions": "The molecule H–Y splits across one of the film's bonds M–X, to give M–Y and X–H. Here M is Zr, X is O, and Y is the molecule's N. At a metal, Y usually ends among several cations, of which M is only one and needn't be the nearest, so a film's different bonds can give much the same products. Energies over the free gas include the strain of making room in a cell of fixed volume, which a surface would spare, and which can outweigh the bonds' own energies in a dense film or for a large molecule. The molecule reacts alone, inside the film. A second molecule, a surface, a charge or a radical can lower the barrier greatly. Other reactions, as where H goes to an atom that isn't bonded to M, weren't searched, and may be easier or end lower. These products too may lie lower once they have moved further apart. The top is the path's highest saddle, and the barrier counts from the lowest minimum found before it, which is usually the intact molecule near the bond or bound to M. Its way through the film to that minimum isn't included, and may be the slower step. The potential also proposed other forms of the molecule and of the products near the path's two ends, and the ways between those and the path weren't followed. The energy of reaction is that of the products' lowest form found. Where the film relaxed lower once the gas was taken away, energies count from that. Rates are for one bond, by harmonic transition-state theory, with no tunnelling or back reaction. Only the molecule, M, X and X's own H vibrate, none more softly than 60 cm⁻¹. A prefactor goes with the barrier as given, and so holds the zero-point term. The rate at 1 bar is the rate once there times the chance that a molecule is there, in equilibrium with an ideal gas, and free energies have each gas at 1 bar. The film needn't last at these temperatures.", "search": "The cells have 402 such bonds. The potential searched 24 at random, and 24 more whose tops or products were their cell's lowest in a quicker look at the rest. At the random ones it found a saddle at 18, products that didn't last at 4, other bonds reacting too or instead at 1 and the molecule splitting at another bond first at 1. Those counts aren't DFT's.", "summary_eV": {"the lowest top over the free gas": {"r²SCAN+rVV10": 1.03, "r²SCAN": 1.37, "rev-vdW-DF2": 1.26, "PBE0-D3(BJ)": 0.91, "note": "M and X stay bonded."}, "the barrier at the bond with the lowest top": {"r²SCAN+rVV10": 1.35, "r²SCAN": 1.35, "rev-vdW-DF2": 1.37, "PBE0-D3(BJ)": 1.33, "note": "M and X stay bonded."}, "the lowest energy of reaction": {"r²SCAN+rVV10": 0.57, "r²SCAN": 0.92, "rev-vdW-DF2": 0.78, "PBE0-D3(BJ)": 0.47, "note": "M and X stay bonded."}, "a typical top over the free gas": {"r²SCAN+rVV10": 3.49, "r²SCAN": 3.83, "rev-vdW-DF2": 3.59, "PBE0-D3(BJ)": 3.37, "note": "It's over 3 bonds. M and X stay bonded at 3 of them. A doubt at one of them: With the gas taken from the path's start, the film relaxes to a form 2.61 eV over its first, so energies over the bare film may be too high by as much, and the barrier off by as much."}, "a typical barrier": {"note": "None is given at a metal, where it would mostly measure dragging a bound molecule from another cation to a crowded bond."}, "a typical energy of reaction": {"r²SCAN+rVV10": 2.36, "r²SCAN": 2.7, "rev-vdW-DF2": 2.53, "PBE0-D3(BJ)": 2.17, "note": "It's over 3 bonds. M and X stay bonded at 3 of them. A doubt at one of them: With the gas taken from the path's start, the film relaxes to a form 2.61 eV over its first, so energies over the bare film may be too high by as much, and the barrier off by as much."}}, "methods_agree_on": {"the sign of the lowest energy of reaction": true, "the sign of a typical energy of reaction": true, "the order of the bonds' tops": true, "the order of their energies of reaction": true}, "bonds": [{"cell": 1, "atoms_M_and_X": [109, 89], "chosen_for": "being typical", "no_result": "r²SCAN+rVV10 gave no result here. The search hadn't ended after 240 DFT calculations."}, {"cell": 2, "atoms_M_and_X": [99, 27], "chosen_for": "being typical", "outcome": "The path has one saddle. The barrier counts from another minimum of the molecule's, which lies 1.81 eV under the path's start. That minimum was found close by in another search, which may not be among these runs. The molecule rests on another atom than M, and the barrier includes its move from there, where it may split more easily. The products' lowest form is 0.69 eV under the path's own end. M and X stay bonded in the products.", "over_the_free_gas_and_the_bare_film_eV": {"before the top": {"r²SCAN+rVV10": 0.93, "r²SCAN": 1.27, "rev-vdW-DF2": 1.05, "PBE0-D3(BJ)": 0.81}, "top": {"r²SCAN+rVV10": 3.68, "r²SCAN": 4.05, "rev-vdW-DF2": 3.7, "PBE0-D3(BJ)": 3.69}, "products": {"r²SCAN+rVV10": 2.52, "r²SCAN": 2.85, "rev-vdW-DF2": 2.69, "PBE0-D3(BJ)": 2.38}}, "barrier_eV": {"r²SCAN+rVV10": 2.75, "r²SCAN": 2.77, "rev-vdW-DF2": 2.66, "PBE0-D3(BJ)": 2.88}, "r²SCAN+rVV10": {"zero-point_energies_to_add_eV": {"before the top": 0.2, "top": 0.08, "products": 0.18}, "top's_imaginary_wavenumber_with_the_rest_of_the_film_held_per_cm": 421, "bare_film": {"M's_neighbours_Å": "O 2.09, O 2.14, O 2.16, O 2.16, O 2.17, O 2.18, O 2.33, O 2.68", "X's_neighbours_Å": "Al 1.77, Zr 2.05, Zr 2.17", "angles_at_X_from_M_degrees": [97, 112], "distances_Å": {"M–X": 2.17}, "Bader_charges": {"M": 2.66, "X": -1.43}, "gap_at_Γ_eV": {"r²SCAN+rVV10": 4.17, "PBE0-D3(BJ)": 6.1}}, "before the top": {"distances_Å": {"M–X": 2.21, "M–Y": 4.49, "Y–H": 1.02, "X–H": 1.88}, "Bader_charges": {"M": 2.66, "X": -1.44, "Y": -1.49, "H": 0.48}, "Y's_neighbours_Å": "H 1.02, H 1.02, H 1.03, Al 1.92", "other_bonds_changed": {"made": {"Al–N(Y)": 1}}, "gap_at_Γ_eV": {"r²SCAN+rVV10": 4.11, "PBE0-D3(BJ)": 6.04}}, "top": {"distances_Å": {"M–X": 2.73, "M–Y": 2.16, "Y–H": 1.8, "X–H": 0.97}, "Bader_charges": {"M": 2.63, "X": -1.42, "Y": -1.46, "H": 0.61}, "other_bonds_changed": {"made": {"Al–O": 2, "O(X)–Zr": 1, "O–Zr": 1, "Zr–N(Y)": 1}, "parted": {"Al–O": 1, "O–Zr": 2}}, "gap_at_Γ_eV": {"r²SCAN+rVV10": 3.7, "PBE0-D3(BJ)": 5.6}}, "products": {"distances_Å": {"M–X": 2.3, "M–Y": 2.24, "Y–H": 3.27, "X–H": 0.99}, "Bader_charges": {"M": 2.63, "X": -1.42, "Y": -1.38, "H": 0.63}, "Y's_neighbours_Å": "H 1.01, H 1.02, Zr 2.18, Zr 2.24", "other_bonds_changed": {"made": {"Al–O": 2, "O(X)–Zr": 1, "Zr–N(Y)": 1}, "parted": {"O(X)–Zr": 1}}, "gap_at_Γ_eV": {"r²SCAN+rVV10": 4.08, "PBE0-D3(BJ)": 6.01}}, "atoms_about_M_at_the_top_Å": "Zr(M) 0.00 0.00 0.00; O -2.05 -0.01 0.03; O 0.98 -1.77 -0.41; O 1.84 0.84 -0.73; N(Y) 0.33 1.72 1.27; O -0.52 -0.90 1.95; O -0.77 1.93 -0.85; O -0.13 0.00 -2.27; H -0.31 1.49 2.06; H(H) 1.63 0.74 2.05; O(X) 1.98 -0.16 1.88; H 1.08 2.11 1.85; Al 0.90 -1.14 3.07; Zr -0.36 3.66 0.15; O -1.17 1.42 3.32; Zr 3.21 2.06 0.53; O 4.02 0.02 0.14; O 3.34 -2.32 0.66; O 1.91 3.73 0.43; O 0.70 -0.20 4.53; O -0.10 4.00 2.24; O 2.56 -1.87 3.37; O 2.80 2.79 2.52; Zr 4.04 -1.01 2.16; Al -1.16 3.19 3.38; O 4.61 1.12 2.11", "rates": {"25 °C": {"log10_prefactor_per_s": 14.7, "log10_rate_once_there_per_s": -31.8, "log10_rate_at_1_bar_per_s": -58.9, "its_range_over_the_methods": [-65.0, -58.9], "free_energy_of_reaction_eV": 3.17}, "400 °C": {"log10_prefactor_per_s": 14.0, "log10_rate_once_there_per_s": -6.6, "log10_rate_at_1_bar_per_s": -23.7, "its_range_over_the_methods": [-26.4, -23.7], "free_energy_of_reaction_eV": 3.87}, "900 °C": {"log10_prefactor_per_s": 13.8, "log10_rate_once_there_per_s": 2.0, "log10_rate_at_1_bar_per_s": -11.6, "its_range_over_the_methods": [-13.2, -11.6], "free_energy_of_reaction_eV": 4.76}}}}, {"cell": 2, "atoms_M_and_X": [101, 31], "chosen_for": "being typical", "outcome": "The path has one saddle. The molecule rests on another atom than M, and the barrier includes its move from there, where it may split more easily. M and X stay bonded in the products.", "over_the_free_gas_and_the_bare_film_eV": {"before the top": {"r²SCAN+rVV10": 2.87, "r²SCAN": 3.19, "rev-vdW-DF2": 3.01, "PBE0-D3(BJ)": 2.57}, "top": {"r²SCAN+rVV10": 3.28, "r²SCAN": 3.62, "rev-vdW-DF2": 3.39, "PBE0-D3(BJ)": 3.05}, "products": {"r²SCAN+rVV10": 2.05, "r²SCAN": 2.39, "rev-vdW-DF2": 2.2, "PBE0-D3(BJ)": 1.77}}, "barrier_eV": {"r²SCAN+rVV10": 0.42, "r²SCAN": 0.43, "rev-vdW-DF2": 0.38, "PBE0-D3(BJ)": 0.48}, "r²SCAN+rVV10": {"zero-point_energies_to_add_eV": {"before the top": 0.12, "top": -0.01, "products": 0.09}, "top's_imaginary_wavenumber_with_the_rest_of_the_film_held_per_cm": 1067, "bare_film": {"M's_neighbours_Å": "O 2.02, O 2.04, O 2.22, O 2.24, O 2.25, O 2.32, O 2.45", "X's_neighbours_Å": "Al 1.86, Zr 2.02, Zr 2.15", "angles_at_X_from_M_degrees": [106, 121], "distances_Å": {"M–X": 2.02}, "Bader_charges": {"M": 2.66, "X": -1.38}, "gap_at_Γ_eV": {"r²SCAN+rVV10": 4.17, "PBE0-D3(BJ)": 6.1}}, "before the top": {"distances_Å": {"M–X": 2.06, "M–Y": 2.95, "Y–H": 1.03, "X–H": 1.8}, "Bader_charges": {"M": 2.65, "X": -1.4, "Y": -1.46, "H": 0.5}, "Y's_neighbours_Å": "H 1.02, H 1.03, H 1.07, Zr 2.25, Zr 2.87", "other_bonds_changed": {"made": {"Al–O": 6, "O–Zr": 1, "Zr–N(Y)": 1}, "parted": {"Al–O": 2, "O–Zr(M)": 1, "O–Zr": 3}}, "gap_at_Γ_eV": {"r²SCAN+rVV10": 4.03, "PBE0-D3(BJ)": 5.92}}, "top": {"distances_Å": {"M–X": 2.15, "M–Y": 2.78, "Y–H": 1.32, "X–H": 1.19}, "Bader_charges": {"M": 2.65, "X": -1.4, "Y": -1.49, "H": 0.57}, "other_bonds_changed": {"made": {"Al–O": 6, "O–Zr": 1, "Zr–N(Y)": 2}, "parted": {"Al–O": 2, "O–Zr(M)": 1, "O–Zr": 3}}, "gap_at_Γ_eV": {"r²SCAN+rVV10": 4.04, "PBE0-D3(BJ)": 5.94}}, "products": {"distances_Å": {"M–X": 2.15, "M–Y": 2.59, "Y–H": 2.43, "X–H": 1.05}, "Bader_charges": {"M": 2.66, "X": -1.42, "Y": -1.47, "H": 0.64}, "Y's_neighbours_Å": "H 1.02, H 1.03, Zr 2.33, Zr 2.36, Zr 2.59", "other_bonds_changed": {"made": {"Al–O": 5, "O–Zr": 1, "Zr–N(Y)": 2}, "parted": {"Al–O": 2, "O–Zr(M)": 1, "O–Zr": 3}}, "gap_at_Γ_eV": {"r²SCAN+rVV10": 4.06, "PBE0-D3(BJ)": 6.0}}, "atoms_about_M_at_the_top_Å": "Zr(M) 0.00 0.00 0.00; O -0.34 -1.87 0.75; O -1.11 1.35 -1.08; O(X) -1.46 0.72 1.40; O 0.21 -1.33 -1.73; O 2.10 0.81 0.06; H(H) -0.62 1.56 1.57; O 1.05 -0.08 2.10; H 0.73 2.43 0.32; N(Y) 0.22 2.50 1.20; O -2.89 -0.91 -0.25; H 0.89 2.19 1.94; Al -3.12 -0.16 1.50; Zr -2.19 2.67 0.38; O -3.73 1.50 0.83; O -2.77 -1.57 2.63; O -0.46 1.84 3.75; O 2.50 2.14 2.73; O -1.56 4.37 1.69; O -3.69 0.67 3.26; Zr 0.45 4.60 2.15", "rates": {"25 °C": {"log10_prefactor_per_s": 15.0, "log10_rate_once_there_per_s": 7.9, "log10_rate_at_1_bar_per_s": -50.6, "its_range_over_the_methods": [-56.2, -46.7], "free_energy_of_reaction_eV": 2.61}, "400 °C": {"log10_prefactor_per_s": 14.0, "log10_rate_once_there_per_s": 10.9, "log10_rate_at_1_bar_per_s": -20.0, "its_range_over_the_methods": [-22.6, -18.3], "free_energy_of_reaction_eV": 3.29}, "900 °C": {"log10_prefactor_per_s": 13.7, "log10_rate_once_there_per_s": 11.9, "log10_rate_at_1_bar_per_s": -9.5, "its_range_over_the_methods": [-10.9, -8.5], "free_energy_of_reaction_eV": 4.16}}}, "doubts": ["Some of these results are doubtful; see the notes after them."], "notes_on_the_results": {"doubts": ["With the gas taken from the path's start, the film relaxes to a form 2.61 eV over its first, so energies over the bare film may be too high by as much, and the barrier off by as much."]}}, {"cell": 3, "atoms_M_and_X": [97, 77], "chosen_for": "a low top", "outcome": "The path has one saddle. The barrier counts from another minimum of the molecule's, which lies 0.09 eV under the path's start. That minimum was found close by in another search, which may not be among these runs. The molecule rests on another atom than M, and the barrier includes its move from there, where it may split more easily. With the rest of the film held, the reacting atoms have no unstable vibration at the top, so their softest stands in for it, and any rate is rougher. M and X stay bonded in the products.", "over_the_free_gas_and_the_bare_film_eV": {"before the top": {"r²SCAN+rVV10": -0.33, "r²SCAN": 0.01, "rev-vdW-DF2": -0.11, "PBE0-D3(BJ)": -0.43}, "top": {"r²SCAN+rVV10": 1.03, "r²SCAN": 1.37, "rev-vdW-DF2": 1.26, "PBE0-D3(BJ)": 0.91}, "products": {"r²SCAN+rVV10": 0.66, "r²SCAN": 0.99, "rev-vdW-DF2": 0.93, "PBE0-D3(BJ)": 0.52}}, "barrier_eV": {"r²SCAN+rVV10": 1.35, "r²SCAN": 1.35, "rev-vdW-DF2": 1.37, "PBE0-D3(BJ)": 1.33}, "r²SCAN+rVV10": {"zero-point_energies_to_add_eV": {"before the top": 0.18, "top": 0.02, "products": 0.13}, "bare_film": {"M's_neighbours_Å": "O 2.06, O 2.09, O 2.12, O 2.15, O 2.17, O 2.31, O 2.38", "X's_neighbours_Å": "Al 1.92, Zr 2.17, Zr 2.17", "angles_at_X_from_M_degrees": [99, 138], "distances_Å": {"M–X": 2.17}, "Bader_charges": {"M": 2.66, "X": -1.44}, "gap_at_Γ_eV": {"r²SCAN+rVV10": 3.92, "PBE0-D3(BJ)": 5.81}}, "before the top": {"distances_Å": {"M–X": 2.19, "M–Y": 3.3, "Y–H": 1.02, "X–H": 1.89}, "Bader_charges": {"M": 2.66, "X": -1.44, "Y": -1.41, "H": 0.45}, "Y's_neighbours_Å": "H 1.02, H 1.02, H 1.03, Al 2.08", "other_bonds_changed": {"made": {"Al–N(Y)": 1}}, "gap_at_Γ_eV": {"r²SCAN+rVV10": 3.95, "PBE0-D3(BJ)": 5.84}}, "top": {"distances_Å": {"M–X": 2.47, "M–Y": 2.36, "Y–H": 1.42, "X–H": 1.07}, "Bader_charges": {"M": 2.64, "X": -1.44, "Y": -1.48, "H": 0.6}, "gap_at_Γ_eV": {"r²SCAN+rVV10": 3.59, "PBE0-D3(BJ)": 5.4}}, "products": {"distances_Å": {"M–X": 2.45, "M–Y": 2.38, "Y–H": 2.46, "X–H": 0.98}, "Bader_charges": {"M": 2.65, "X": -1.38, "Y": -1.49, "H": 0.6}, "Y's_neighbours_Å": "H 1.02, H 1.02, Al 1.99, Zr 2.38", "other_bonds_changed": {"made": {"Al–N(Y)": 1}}, "gap_at_Γ_eV": {"r²SCAN+rVV10": 3.67, "PBE0-D3(BJ)": 5.52}}, "atoms_about_M_at_the_top_Å": "Zr(M) 0.00 0.00 0.00; O -0.17 -1.29 1.54; O -0.02 -1.83 -1.04; O -0.86 1.68 0.99; O 2.03 -0.45 -0.66; O 1.54 1.00 1.33; H(H) -1.97 0.59 -1.05; N(Y) -2.35 -0.02 0.18; O(X) -1.41 0.54 -1.96; O 0.88 1.93 -1.34; H -2.46 0.02 1.19; H -2.82 -0.87 -0.11; Al -0.13 1.47 -3.00; Al -2.31 2.46 0.41; O 0.92 -0.18 -3.29; O -2.52 -2.71 1.18; O -1.40 -1.94 -3.18; Zr -2.96 -0.64 -3.09; O -0.57 3.23 -2.94; O -3.95 -1.97 -1.40; O -3.97 2.46 -0.31; O -1.46 1.03 -4.39; O -4.25 0.46 2.40; O -4.58 0.26 -2.09", "rates": {"25 °C": {"log10_prefactor_per_s": 15.4, "log10_rate_once_there_per_s": -7.5, "log10_rate_at_1_bar_per_s": -12.9, "its_range_over_the_methods": [-18.6, -10.9], "free_energy_of_reaction_eV": 1.25}, "400 °C": {"log10_prefactor_per_s": 14.3, "log10_rate_once_there_per_s": 4.1, "log10_rate_at_1_bar_per_s": -3.3, "its_range_over_the_methods": [-5.8, -2.4], "free_energy_of_reaction_eV": 1.9}, "900 °C": {"log10_prefactor_per_s": 13.9, "log10_rate_once_there_per_s": 8.1, "log10_rate_at_1_bar_per_s": 0.2, "its_range_over_the_methods": [-1.2, 0.7], "free_energy_of_reaction_eV": 2.71}}}}, {"cell": 3, "atoms_M_and_X": [102, 74], "chosen_for": "a low top and low products", "outcome": "The path has one saddle. The molecule rests on another atom than M, and the barrier includes its move from there, where it may split more easily. M and X stay bonded in the products.", "over_the_free_gas_and_the_bare_film_eV": {"before the top": {"r²SCAN+rVV10": -0.33, "r²SCAN": 0.01, "rev-vdW-DF2": -0.11, "PBE0-D3(BJ)": -0.43}, "top": {"r²SCAN+rVV10": 1.08, "r²SCAN": 1.42, "rev-vdW-DF2": 1.28, "PBE0-D3(BJ)": 0.97}, "products": {"r²SCAN+rVV10": 0.57, "r²SCAN": 0.92, "rev-vdW-DF2": 0.78, "PBE0-D3(BJ)": 0.47}}, "barrier_eV": {"r²SCAN+rVV10": 1.4, "r²SCAN": 1.41, "rev-vdW-DF2": 1.4, "PBE0-D3(BJ)": 1.4}, "r²SCAN+rVV10": {"zero-point_energies_to_add_eV": {"before the top": 0.18, "top": 0.05, "products": 0.13}, "top's_imaginary_wavenumber_with_the_rest_of_the_film_held_per_cm": 566, "bare_film": {"M's_neighbours_Å": "O 2.03, O 2.09, O 2.09, O 2.15, O 2.17, O 2.17, O 2.50", "X's_neighbours_Å": "Al 1.78, Zr 2.03, Zr 2.30", "angles_at_X_from_M_degrees": [104, 129], "distances_Å": {"M–X": 2.03}, "Bader_charges": {"M": 2.66, "X": -1.46}, "gap_at_Γ_eV": {"r²SCAN+rVV10": 3.92, "PBE0-D3(BJ)": 5.81}}, "before the top": {"distances_Å": {"M–X": 2.05, "M–Y": 3.19, "Y–H": 1.02, "X–H": 2.52}, "Bader_charges": {"M": 2.66, "X": -1.45, "Y": -1.41, "H": 0.45}, "Y's_neighbours_Å": "H 1.02, H 1.02, H 1.03, Al 2.08", "other_bonds_changed": {"made": {"Al–N(Y)": 1}}, "gap_at_Γ_eV": {"r²SCAN+rVV10": 3.95, "PBE0-D3(BJ)": 5.84}}, "top": {"distances_Å": {"M–X": 2.21, "M–Y": 2.77, "Y–H": 1.56, "X–H": 1.04}, "Bader_charges": {"M": 2.66, "X": -1.47, "Y": -1.52, "H": 0.63}, "other_bonds_changed": {"made": {"Al–N(Y)": 1}}, "gap_at_Γ_eV": {"r²SCAN+rVV10": 3.63, "PBE0-D3(BJ)": 5.47}}, "products": {"distances_Å": {"M–X": 2.18, "M–Y": 2.51, "Y–H": 2.13, "X–H": 1.02}, "Bader_charges": {"M": 2.66, "X": -1.42, "Y": -1.56, "H": 0.63}, "Y's_neighbours_Å": "H 1.02, H 1.03, Al 2.10, Al 2.35, Zr 2.51", "other_bonds_changed": {"made": {"Al–N(Y)": 2}}, "gap_at_Γ_eV": {"r²SCAN+rVV10": 3.83, "PBE0-D3(BJ)": 5.73}}, "atoms_about_M_at_the_top_Å": "Zr(M) 0.00 0.00 0.00; O -0.98 -1.38 -1.15; O 0.67 -1.53 1.22; O -1.28 -0.09 1.66; O -0.29 1.94 0.92; O(X) 1.23 0.50 -1.76; O -1.88 0.95 -0.69; H(H) 1.35 -0.53 -1.86; O 2.12 1.18 0.55; N(Y) 1.67 -1.89 -1.16; Al -2.13 1.95 0.80; H 2.06 -2.19 -0.27; Al 2.90 0.70 -0.96; Al 0.07 -2.72 -1.99; O 1.29 3.14 -1.18; H 2.44 -1.97 -1.82; O -0.54 1.65 -3.45; O 0.55 -1.67 -3.51; O -0.20 -3.94 -0.51; Al -0.20 -0.14 -4.08; Zr 1.41 2.32 -3.08; O 4.15 -0.40 -0.49; O 3.31 1.88 -2.16; O 1.47 0.56 -4.45; O 1.17 -4.00 -2.80; O 3.76 -1.51 -3.23", "rates": {"25 °C": {"log10_prefactor_per_s": 14.9, "log10_rate_once_there_per_s": -8.9, "log10_rate_at_1_bar_per_s": -14.3, "its_range_over_the_methods": [-20.1, -12.6], "free_energy_of_reaction_eV": 1.18}, "400 °C": {"log10_prefactor_per_s": 13.9, "log10_rate_once_there_per_s": 3.4, "log10_rate_at_1_bar_per_s": -4.0, "its_range_over_the_methods": [-6.5, -3.2], "free_energy_of_reaction_eV": 1.85}, "900 °C": {"log10_prefactor_per_s": 13.7, "log10_rate_once_there_per_s": 7.6, "log10_rate_at_1_bar_per_s": -0.3, "its_range_over_the_methods": [-1.7, 0.2], "free_energy_of_reaction_eV": 2.72}}}}, {"cell": 3, "atoms_M_and_X": [102, 83], "chosen_for": "being typical", "outcome": "The path has one saddle. The barrier counts from another minimum of the molecule's, which lies 0.09 eV under the path's start. The molecule rests on another atom than M, and the barrier includes its move from there, where it may split more easily. With the rest of the film held, the reacting atoms have no unstable vibration at the top, so their softest stands in for it, and any rate is rougher. The products' lowest form is 0.68 eV under the path's own end. M and X stay bonded in the products.", "over_the_free_gas_and_the_bare_film_eV": {"before the top": {"r²SCAN+rVV10": 1.4, "r²SCAN": 1.74, "rev-vdW-DF2": 1.65, "PBE0-D3(BJ)": 1.29}, "top": {"r²SCAN+rVV10": 3.51, "r²SCAN": 3.84, "rev-vdW-DF2": 3.68, "PBE0-D3(BJ)": 3.35}, "products": {"r²SCAN+rVV10": 2.52, "r²SCAN": 2.86, "rev-vdW-DF2": 2.71, "PBE0-D3(BJ)": 2.37}}, "barrier_eV": {"r²SCAN+rVV10": 2.11, "r²SCAN": 2.1, "rev-vdW-DF2": 2.04, "PBE0-D3(BJ)": 2.06}, "r²SCAN+rVV10": {"zero-point_energies_to_add_eV": {"before the top": 0.19, "top": 0.09, "products": 0.13}, "bare_film": {"M's_neighbours_Å": "O 2.03, O 2.09, O 2.09, O 2.15, O 2.17, O 2.17, O 2.50", "X's_neighbours_Å": "Al 1.81, Zr 2.00, Zr 2.17", "angles_at_X_from_M_degrees": [97, 107], "distances_Å": {"M–X": 2.17}, "Bader_charges": {"M": 2.66, "X": -1.42}, "gap_at_Γ_eV": {"r²SCAN+rVV10": 3.92, "PBE0-D3(BJ)": 5.81}}, "before the top": {"distances_Å": {"M–X": 2.22, "M–Y": 4.4, "Y–H": 1.02, "X–H": 3.69}, "Bader_charges": {"M": 2.66, "X": -1.41, "Y": -1.28, "H": 0.43}, "Y's_neighbours_Å": "H 1.01, H 1.02, H 1.02, Zr 2.21", "other_bonds_changed": {"made": {"Al–O": 2, "Zr–N(Y)": 1}, "parted": {"O–Zr": 1}}, "gap_at_Γ_eV": {"r²SCAN+rVV10": 4.1, "PBE0-D3(BJ)": 6.06}}, "top": {"distances_Å": {"M–X": 2.23, "M–Y": 2.98, "Y–H": 1.57, "X–H": 1.04}, "Bader_charges": {"M": 2.67, "X": -1.4, "Y": -1.41, "H": 0.59}, "other_bonds_changed": {"made": {"Al–O": 5, "Zr–N(Y)": 2}, "parted": {"Al–O": 1, "O–Zr": 1}}, "gap_at_Γ_eV": {"r²SCAN+rVV10": 3.73, "PBE0-D3(BJ)": 5.62}}, "products": {"distances_Å": {"M–X": 2.38, "M–Y": 2.61, "Y–H": 3.66, "X–H": 0.98}, "Bader_charges": {"M": 2.66, "X": -1.4, "Y": -1.43, "H": 0.64}, "Y's_neighbours_Å": "H 1.02, H 1.03, Zr 2.21, Zr 2.24, Zr 2.61", "other_bonds_changed": {"made": {"Al–O": 4, "Zr–N(Y)": 2}, "parted": {"Al–O": 1, "O–Zr": 1}}, "gap_at_Γ_eV": {"r²SCAN+rVV10": 4.01, "PBE0-D3(BJ)": 5.88}}, "atoms_about_M_at_the_top_Å": "Zr(M) 0.00 0.00 0.00; O 1.20 0.31 -1.67; O -0.45 1.97 0.58; O 0.93 -1.59 1.06; O -0.99 -0.15 1.97; O(X) -2.10 0.65 -0.37; O 1.95 1.08 0.62; O -0.82 -1.11 -1.90; H(H) -2.38 -0.24 0.08; H -1.61 -2.45 -0.17; N(Y) -2.37 -1.81 0.08; Al 2.78 0.59 -0.92; Al -2.24 1.87 0.99; Al 0.09 -3.17 1.08; Zr -3.03 -0.57 -1.84; O -0.15 -3.64 -0.56; Zr -2.72 -1.35 2.23; O -1.38 -3.05 2.06; H -3.19 -2.43 0.06; O -3.69 0.78 1.62; O -2.98 3.34 0.24; O -4.45 -0.76 -0.33; O -3.58 -2.36 -2.29", "rates": {"25 °C": {"log10_prefactor_per_s": 14.3, "log10_rate_once_there_per_s": -21.4, "log10_rate_at_1_bar_per_s": -56.3, "its_range_over_the_methods": [-61.8, -53.5], "free_energy_of_reaction_eV": 3.11}, "400 °C": {"log10_prefactor_per_s": 13.4, "log10_rate_once_there_per_s": -2.4, "log10_rate_at_1_bar_per_s": -22.8, "its_range_over_the_methods": [-25.2, -21.5], "free_energy_of_reaction_eV": 3.76}, "900 °C": {"log10_prefactor_per_s": 13.2, "log10_rate_once_there_per_s": 4.1, "log10_rate_at_1_bar_per_s": -11.2, "its_range_over_the_methods": [-12.7, -10.5], "free_energy_of_reaction_eV": 4.59}}}}], "run_times": ["r²SCAN+rVV10 relaxation of the film alone, in VASP, 3 runs (110 atoms): 172 to 228 s each on 16 vCPUs (AMD EPYC, Intel Xeon).", "a search for the reaction's paths with the learned potential PET-MAD and D3(BJ), 3 runs (114 atoms): 4,386 to 8,832 s each on 8 vCPUs (AMD EPYC, Intel Xeon).", "r²SCAN+rVV10 search for the saddle and its two sides, in VASP, with the learned potential PET-MAD choosing the steps, 6 runs (114 atoms): 1,240 to 21,737 s each on 16 vCPUs (AMD EPYC).", "r²SCAN+rVV10 relaxation of the products, in VASP, with the learned potential PET-MAD choosing the steps, 6 runs (114 atoms): 210 to 419 s each on 16 vCPUs (AMD EPYC, Intel Xeon).", "single points in r²SCAN+rVV10, then rev-vdW-DF2, then r²SCAN, then PBE0-D3(BJ), in VASP, 17 runs (4 to 114 atoms): 165 to 4,509 s each on 16 vCPUs (AMD EPYC, Intel Xeon).", "r²SCAN+rVV10 vibrations of the reacting atoms, by finite differences, in VASP, 20 runs (110 to 114 atoms): 690 to 3,019 s each on 16 vCPUs (AMD EPYC, Intel Xeon).", "r²SCAN+rVV10 single points with no spin, opposed spins and as a triplet, in VASP, 10 runs (114 atoms): 623 to 1,210 s each on 16 vCPUs (AMD EPYC, Intel Xeon).", "r²SCAN+rVV10 relaxation of the film once the gas is taken out, in VASP, with the learned potential PET-MAD choosing the steps, 5 runs (110 atoms): 327 to 981 s each on 16 vCPUs (AMD EPYC, Intel Xeon).", "r²SCAN+rVV10 relaxation and vibrations of the free gas, in VASP (4 atoms): 650 s on 16 vCPUs (Intel Xeon)."]}